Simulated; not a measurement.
{"formula": "Cu2GaAlSe4", "space_group": "I-4", "property": "Raman spectrum", "method": {"name": "harmonic modes at Γ, from force constants, Born charges and Raman tensors by perturbation theory in r²SCAN, with Placzek's formula for a powder's areas at 532 nm and 300 K, off resonance", "program": "The DFT code, with our own scripts for the modes, their symmetries and their areas", "known_error": "In our tests on 40 insulators, half of 110 measured Raman lines were met within 1.4%, and nine in ten within 7%; the line of largest area was the one that is measured strongest in 8 of 10 crystals (whose spectra we took from memory), and no efficiency was set against a measured one."}, "notes": ["Strongest means of largest area. Widths aren't calculated, and a narrow line may stand taller.", "Only a few kinds of bond are examined in naming a mode's motion, so it may also stretch others.", "The remaining notes are on the crystal's structure and ground state.", "r²SCAN puts Cu's and Ag's filled d levels too high, so such a compound's gap is typically 0.6 to 1.1 eV too narrow, and can close."], "caution": "Some of these results are doubtful; see the notes after them.", "values": {"lines_allowed_by_symmetry": 15, "strongest_line_cm-1": 184, "strongest_line_percent_of_area": 51, "strongest_line_efficiency_1e-9_per_cm_per_sr": 6500, "total_efficiency_1e-9_per_cm_per_sr": 13000, "lines": [{"frequency_cm-1": 65, "symmetry": "E", "area_percent_of_strongest": 5, "kinetic_energy_and_motion": "Cu 57%, Se 38%"}, {"frequency_cm-1": 85, "symmetry": "B", "area_percent_of_strongest": "<1", "kinetic_energy_and_motion": "Cu 43%, Se 30%, Ga 25%"}, {"frequency_cm-1": 96, "symmetry": "B", "area_percent_of_strongest": 2, "kinetic_energy_and_motion": "Cu 62%, Se 30%"}, {"frequency_cm-1": 104, "symmetry": "E", "area_percent_of_strongest": 4, "kinetic_energy_and_motion": "Se 46%, Cu 23%, Ga 22%"}, {"frequency_cm-1": 157, "symmetry": "E", "area_percent_of_strongest": 13, "kinetic_energy_and_motion": "Cu 60%, Se 29%; stretches Cu–Se"}, {"frequency_cm-1": 179, "symmetry": "B", "area_percent_of_strongest": 10, "kinetic_energy_and_motion": "Se 45%, Cu 38%; stretches Cu–Se"}, {"frequency_cm-1": 179, "symmetry": "A", "area_percent_of_strongest": 27, "kinetic_energy_and_motion": "Se 100%; stretches Cu–Se"}, {"frequency_cm-1": 184, "symmetry": "A", "area_percent_of_strongest": 100, "kinetic_energy_and_motion": "Se 100%"}, {"frequency_cm-1": 190, "symmetry": "E", "area_percent_of_strongest": 16, "kinetic_energy_and_motion": "Se 63%, Cu 36%; stretches Cu–Se"}, {"frequency_cm-1": 192, "symmetry": "B", "area_percent_of_strongest": 10, "kinetic_energy_and_motion": "Se 65%, Cu 33%; stretches Cu–Se"}, {"frequency_cm-1": 207, "symmetry": "A", "area_percent_of_strongest": 4, "kinetic_energy_and_motion": "Se 100%"}, {"frequency_cm-1": 239, "symmetry": "E", "area_percent_of_strongest": 2, "kinetic_energy_and_motion": "Ga 52%, Se 48%"}, {"frequency_cm-1": 244, "symmetry": "B", "area_percent_of_strongest": 2, "kinetic_energy_and_motion": "Se 53%, Ga 47%"}, {"frequency_cm-1": 348, "symmetry": "B", "area_percent_of_strongest": "<1", "kinetic_energy_and_motion": "Al 81%, Se 18%; stretches Al–Se"}, {"frequency_cm-1": 348, "symmetry": "E", "area_percent_of_strongest": "<1", "kinetic_energy_and_motion": "Al 81%, Se 18%; stretches Al–Se"}], "optical_modes_by_where_symmetry_allows_them": {"Raman": "3A", "Raman and infrared": "6B + 6E"}, "mean_electronic_permittivity": 8.1}, "measured": ["Measured on CuAl0.5Ga0.5Se2 (alloy, I-42d): electronic permittivity 5.44 (single crystal, along c, from reflectivity at 3000-4000 cm-1, infrared reflectivity).", "Measured on CuAl0.5Ga0.5Se2 (alloy, I-42d): electronic permittivity 6.48 (single crystal, in the basal plane, from reflectivity at 3000-4000 cm-1, infrared reflectivity)."], "structure": {"cell": {"a": 5.603, "c": 11.068}, "sites": [["Cu", "2a", 0, 0, 0], ["Cu", "2c", 0, 0.5, 0.25], ["Ga", "2b", 0, 0, 0.5], ["Al", "2d", 0, 0.5, 0.75], ["Se", "8g", 0.2483, 0.2494, 0.8741]], "relaxed_in": "r²SCAN", "starting_structure": "a calculated one from the Materials Project"}, "ground_state": {"method": "r²SCAN", "program": "dft", "energy_above_hull_meV_per_atom": 1, "magnetic_order": "none"}, "notes_on_the_results": {"notes": ["In the vibration at 184 cm⁻¹, with the largest move of an atom taken as 0.1 Å, the first-order changes of length include +0.05 Å for Al–Se (2.41 Å long), −0.08 to −0.02 Å for Cu–Se (2.41 Å long) and +0.06 Å for Ga–Se (2.43 Å long).", "For the three strongest lines, the sites with at least 15% of the kinetic energy are: Se (100%) in the A line at 184 cm⁻¹; Se (100%) in the A line at 179 cm⁻¹; Se (63%), Cu1 (20%) and Cu2 (16%) in the E line at 190 cm⁻¹. An element's sites are numbered in the structure's order.", "With a least direct gap of only 0.98 eV in r²SCAN, the Raman strengths are rough, and in our test a gap of 1.2 eV gave ZnO the wrong strongest line. They grow fast as a gap narrows, so any error in the gap shows in them, and a laser of 2.33 eV that is near the real gap, or above it, gives other strengths, by resonance.", "Polar modes are given at their transverse frequencies, with only the Raman area that is scattered within about 15 cm⁻¹ of those. Their longitudinal and oblique waves scatter at other frequencies, up to 366 cm⁻¹, and are left out of the lines, the total and the shares.", "A separate calculation of its harmonic spectrum, by frozen waves, found no imaginary mode at its own wavevectors."]}, "run_times": {"this_property": ["r²SCAN DFPT Γ-point phonons, permittivity and Born charges with their ground state (8 atoms, 128 k-points, 10×10×10 k-mesh for the density and further k-points of its own for the field's response): 1.8 min on 16 vCPUs (AMD EPYC).", "r²SCAN DFPT Raman tensors and χ⁽²⁾ with their ground state (8 atoms, 4×4×4 k-mesh, 10×10×10 k-mesh for the density and further k-points of its own for the field's response): 14 min on 16 vCPUs (AMD EPYC).", "Together these used 4.3 vCPU-hours."]}}